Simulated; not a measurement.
{"formula": "Mn(SO4)2", "space_group": "R3", "property": "refractive index and optical absorption", "method": {"name": "r²SCAN+U by independent particles, moved to HSE06's gap, without excitons, local fields, phonons or spin–orbit coupling", "program": "dft", "known_error": "We have no test on magnets, and in our tests on 54 other crystals with direct gaps over 1.2 eV, it missed the refractive index measured below the gap by 3% on average."}, "notes": ["The onsets share the error of HSE06's gap. In our tests on 44 magnetic insulators of 3d metals, HSE06 missed the measured gap, mostly an edge of absorption, by 0.7 eV on average, and was usually too wide.", "Coordinates of k are in the reciprocal axes of the conventional cell.", "The remaining notes are on the crystal's structure and ground state.", "In our tests on oxides, the gap in r²SCAN with a U missed measured ones by 0.5 eV on average, and was about as often too wide as too narrow.", "r²SCAN+U can choose the wrong magnetic order, or give one to a crystal that really has none."], "caution": "Some of these results are doubtful; see the notes after them.", "structure": {"cell": {"a": 7.951, "c": 21.943}, "sites": [["Mn", "3a", 0, 0, 0], ["Mn", "3a", 0, 0, 0.1986], ["Mn", "3a", 0, 0, 0.508], ["S", "9b", 0, 0.7117, 0.6054], ["S", "9b", 0.0046, 0.3013, 0.1057], ["O", "9b", 0.0179, 0.2152, 0.0461], ["O", "9b", 0.0412, 0.838, 0.9415], ["O", "9b", 0.0841, 0.8607, 0.2501], ["O", "9b", 0.0942, 0.8651, 0.5556], ["O", "9b", 0.14, 0.6862, 0.3282], ["O", "9b", 0.1675, 0.4419, 0.4359], ["O", "9b", 0.1962, 0.4417, 0.8183], ["O", "9b", 0.2126, 0.4363, 0.1235]], "relaxed_in": "r²SCAN+U (U = 1.7 eV on Mn)", "starting_structure": "a calculated one from the Materials Project"}, "values": {"refractive_index_at_long_wavelengths": 2.24, "electronic_permittivity": 5.0, "refractive_index_at_589_nm": 2.62, "refractive_index_at_589_nm_by_polarisation": {"across c": 2.6, "along c": 2.64}, "birefringence_at_long_wavelengths": 0.005, "birefringence_at_589_nm": 0.039, "abbe_number": null, "onset_of_direct_absorption_at_1_per_μm_eV": 1.86, "onset_above_band_gap_eV": 0.04, "onset_of_direct_absorption_at_10_per_μm_eV": 1.9, "direct_absorption_at_589_nm_per_μm": 15, "efficiency_of_an_ideal_solar_cell_0.5_μm_thick_by_direct_absorption_percent": 25.1}, "ground_state": {"method": "r²SCAN+U", "program": "dft", "energy_above_hull_meV_per_atom": 46, "magnetic_order": "ferromagnetic"}, "notes_on_the_results": {"notes": ["Every transition is moved up by 0.93 eV, which makes the least direct gap 1.86 eV, as in HSE06. The band gap in HSE06 is 1.82 eV, and without phonons nothing is absorbed between the two.", "The transition across r²SCAN+U's least direct gap, at a point near k = (0.03, 0.41, 0.6), is weak: its Kane energy 2|p|²/m is 0.04 eV, as a mean over polarisations (0.01 across c and 0.08 along c). No transition at that point up to 3.0 eV higher has a mean Kane energy of 1 eV. But absorption is strong just above that gap, so the transition across the least direct gap doesn't describe the edge.", "Up to 9 eV, the mean ε₂, smoothed by 0.1 eV, has peaks of 4.1 at 2.1 eV, 7.9 at 2.9 eV, 2.4 at 3.7 eV and 3.3 at 4.5 eV.", "Light of 589 nm lies above the direct gap, so the index there is the real part of a complex one, which we haven't tested and which can change fast with the wavelength. The mean index doesn't rise from 656 nm to 486, where it is 3.33 and 2.68, so it has no Abbe number.", "Sunlight (AM1.5G) offers 19.2 mA/cm² above the band gap of 1.82 eV, of which a film 500 nm thick on a mirror, with no reflection at its front, absorbs 18.0. With only the radiative loss of a perfect absorber with that gap, a film's efficiency would be 25.1%. That is as uncertain as the absorption near the edge.", "The shift exceeds the gap that it corrects, so the strength of the absorption near the edge is uncertain. Where that absorption is strong, the index is uncertain too, even at long wavelengths. In a magnet one shift for all transitions is crude, and those within an ion's own shell, which colour many such crystals, are missing."]}, "run_times": {"this_property": ["HSE06 single point with band energies (33 atoms, 25 k-points, bands at 6 k-points, spin-polarised): 3.0 min on 16 vCPUs (AMD EPYC).", "r²SCAN+U single point with independent-particle optics (33 atoms, 100 k-points, 222 bands, k·p interpolation between the k-points, spin-polarised): 85 s on 16 vCPUs (AMD EPYC).", "r²SCAN+U single point with independent-particle optics (33 atoms, 100 k-points, 1 k-point for the optics, 57 empty bands, spin-polarised): 1.7 min on 16 vCPUs (Intel Xeon).", "Together these used 98 vCPU-minutes."]}}